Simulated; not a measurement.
{"formula": "Tl2CdSnSe4", "space_group": "I-42m", "property": "electric field gradients and quadrupole couplings", "method": {"name": "r²SCAN+rVV10", "program": "dft", "known_error": "In our tests on 74 crystals, 83 quadrupole couplings of various elements lay typically 10% from the measured ones, and within 25% four times in five, though small ones can be far off."}, "notes": ["The gradients are for atoms at rest. Vzz is the tensor's principal value of largest size.", "Spin–orbit coupling is left out, which can move the gradients at and beside Tl and Sn. In our tests it moved some heavy elements' by next to nothing, and Bi's in Bi₂Se₃ by over half.", "We haven't compared a gradient at Tl with measurement, so the known error doesn't cover it.", "The remaining notes are on the crystal's structure and ground state.", "Without spin–orbit coupling, a narrow gap in r²SCAN+rVV10 of a compound of Sb, Te, Hg or Tl can be too wide as well as too narrow.", "With spin–orbit coupling a gap in r²SCAN+rVV10 is usually too narrow, so it needn't be nearer the real one than the gap without."], "values": {"sites": {"Tl": {"Vzz_1e21_V_per_m2": -5.31, "asymmetry": 0.22}, "Cd": {"Vzz_1e21_V_per_m2": -4.63, "asymmetry": 0.0, "Vzz_axis": "along c"}, "Sn": {"Vzz_1e21_V_per_m2": -1.83, "asymmetry": 0.0}, "Se": {"Vzz_1e21_V_per_m2": 25.3, "asymmetry": 0.49}}}, "structure": {"cell": {"a": 8.045, "c": 6.885}, "sites": [["Tl", "4c", 0, 0.5, 0], ["Cd", "2a", 0, 0, 0], ["Sn", "2b", 0, 0, 0.5], ["Se", "8i", 0.1739, 0.1739, 0.2655]], "relaxed_in": "r²SCAN+rVV10", "starting_structure": "a calculated one, made by putting other elements into a structure from the Materials Project or the Crystallography Open Database and relaxing it with the learned potential PET-OMat"}, "ground_state": {"method": "r²SCAN+rVV10", "program": "dft", "energy_above_hull_meV_per_atom": 0, "magnetic_order": "none"}, "run_times": {"this_property": ["r²SCAN+rVV10 single point with electric field gradients (8 atoms, 192 k-points): 33 s on 4 vCPUs (Intel Xeon)."]}}